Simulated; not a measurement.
{"formula": "DyCuOSe", "space_group": "P4/nmm", "property": "elastic stiffness", "method": {"name": "r²SCAN, from the stresses under strains of about 1% with the atoms relaxed, at 0 K", "program": "our DFT code", "known_error": "In our tests of r²SCAN on semiconductors and insulators without moments, the bulk modulus was typically 6% from the measured one (167 crystals), and the shear modulus 4%, mostly too high (57)."}, "notes": ["The constants are the independent ones, in Voigt's notation, with x along a and y in the plane of a and b.", "The first three moduli are a polycrystal's, as Hill's means of Reuss's and Voigt's bounds, and they give the sound speeds and the Debye temperature. The hydrostatic bulk modulus is a single crystal's, in the limit of zero pressure. The minimum conductivity is Cahill's estimate of what vibrations alone would carry in the same solid fully disordered, at high temperature, and isn't the crystal's.", "An elastically stable crystal can still have unstable vibrations.", "With 4f held in the core, any softening from those electrons' order or their response to a strain is left out. In our tests on 19 such crystals of trivalent lanthanides, eight of them elements, the bulk modulus was typically 4% from the measured one.", "The remaining notes are on the crystal's structure and ground state.", "Dy is calculated as trivalent, with its 4f electrons held in the core, so their moment and levels are left out. Its PAW file is pslibrary's, regenerated with an added f projector that was set by agreement with VASP.", "r²SCAN puts Cu's and Ag's filled d levels too high, so such a compound's gap is typically 0.6 to 1.1 eV too narrow, and can close."], "values": {"bulk_modulus_GPa": 93.5, "shear_modulus_GPa": 41.4, "young_modulus_GPa": 108, "poisson_ratio": 0.31, "elastically_stable": true, "elastic_constants_GPa": {"C11": 196, "C12": 55.1, "C13": 60.8, "C33": 118, "C44": 29.0, "C66": 50.7}, "density_g_per_cm3": 8.2, "hydrostatic_bulk_modulus_GPa": 91.2, "bulk_modulus_bounds_GPa": [91.2, 95.9], "shear_modulus_bounds_GPa": [38.8, 43.9], "universal_anisotropy_index": 0.71, "bulk_over_shear_modulus": 2.26, "young_moduli_along_x_y_z_GPa": [161, 161, 88.7], "linear_compressibilities_along_x_y_z_per_TPa": [2.58, 2.58, 5.81], "longitudinal_sound_speed_km_per_s": 4.26, "transverse_sound_speed_km_per_s": 2.25, "mean_sound_speed_km_per_s": 2.51, "debye_temperature_K": 295, "minimum_lattice_thermal_conductivity_W_per_m_K": 0.76}, "structure": {"origin_choice": 2, "cell": {"a": 3.861, "c": 8.726}, "sites": [["Dy", "2c", 0.25, 0.25, 0.3716], ["Cu", "2a", 0.75, 0.25, 0], ["O", "2b", 0.75, 0.25, 0.5], ["Se", "2c", 0.25, 0.25, 0.8177]], "relaxed_in": "r²SCAN", "starting_structure": "a calculated one from the Materials Project"}, "ground_state": {"method": "r²SCAN", "program": "our DFT code", "energy_above_hull_meV_per_atom": 10, "magnetic_order_without_4f_moments": "none"}, "run_times": {"this_property": ["Our DFT code, r²SCAN relaxation in a fixed cell for the elastic constants, 2 runs (8 atoms, 144 k-points, 4 steps): 11 to 15 s each on 16 vCPUs (AMD EPYC).", "Our DFT code, r²SCAN relaxation in a fixed cell for the elastic constants, 3 runs (8 atoms, 144 k-points): from 14 s (3 steps) to 30 s (4 steps) on 4 vCPUs (AMD EPYC), summing to 73 s.", "Together these used 12 vCPU-minutes."]}}